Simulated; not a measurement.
{"formula": "Lu2Si2O7", "space_group": "P4_32_12", "property": "Seebeck coefficient against doping and temperature", "of": {"carriers": "holes"}, "method": {"name": "Boltzmann equation at a constant relaxation time, on HSE06's bands with spin–orbit coupling, as our own script fitted them to its levels and r²SCAN's", "program": "The DFT code and BoltzTraP2 26.3.1", "known_error": "In our only tests with gaps over 1 eV in r²SCAN, on three oxides and TiCoSb, whose gaps reach 2.2 eV, it fell short of all 14 measured coefficients, typically by a third."}, "notes": ["BoltzTraP2 interpolated the bands from 65 k-points that symmetry leaves distinct, and misses further points near the edges by about 3 meV.", "Each mass is that of one parabolic band with as many holes and the same conductivity or Seebeck coefficient.", "The values without an axis are for grains of all orientations side by side.", "While one sign of carrier conducts, the coefficient depends on how the relaxation time changes with energy, and not on its length. The second set of values has scattering in proportion to the density of states, which in doped crystals missed measurements by more, nearly always falling short, and sometimes had the wrong sign.", "Doping only moves the Fermi level in the static crystal's bands, which is crude at 10²¹ per cm³. Phonon drag and polarons are left out, and whether the crystal can be so doped or so heated isn't calculated.", "The remaining notes are on the crystal's structure and ground state.", "A real form can lie above another if it is made at high pressure or temperature. DFT can also misrank two forms, as r²SCAN puts rutile above anatase, and hcp Co above bcc.", "The gap in r²SCAN is typically 20 to 30% too narrow, by our tests."], "caution": "Some of these results are doubtful; see the notes after them.", "structure": {"cell": {"a": 6.556, "c": 11.953}, "sites": [["Lu", "8b", 0.1247, 0.3523, 0.3841], ["Si", "8b", 0.0987, 0.1528, 0.8721], ["O", "4a", 0.185, 0.185, 0], ["O", "8b", 0.0286, 0.0684, 0.6248], ["O", "8b", 0.0535, 0.6649, 0.3238], ["O", "8b", 0.1385, 0.3058, 0.2017]], "relaxed_in": "r²SCAN", "starting_structure": "a measured one from the Crystallography Open Database"}, "values": {"net_doping_per_cm3": [1e+18, 1e+19, 1e+20, 1e+21], "seebeck_coefficient_microvolt_per_K": {"300 K": [772, 574, 375, 172], "600 K": [806, 608, 409, 207], "900 K": [834, 636, 437, 237]}, "seebeck_coefficient_with_scattering_by_density_of_states_microvolt_per_K": {"300 K": [771, 573, 374, 176], "600 K": [802, 604, 405, 202], "900 K": [824, 625, 426, 225]}, "seebeck_coefficient_by_axis_microvolt_per_K": {"a": {"300 K": [773, 574, 375, 172], "600 K": [803, 604, 406, 204], "900 K": [829, 631, 432, 232]}, "c": {"300 K": [770, 571, 373, 182], "600 K": [857, 659, 461, 266], "900 K": [890, 692, 494, 296]}}, "conductivity_over_relaxation_time_1e18_per_ohm_m_s": {"300 K": [0.0051, 0.051, 0.5, 4.8], "600 K": [0.0034, 0.034, 0.34, 3.2], "900 K": [0.0023, 0.023, 0.22, 2.1]}, "conductivity_over_relaxation_time_by_axis_1e18_per_ohm_m_s": {"a": {"300 K": [0.0072, 0.072, 0.72, 6.9], "600 K": [0.0048, 0.048, 0.48, 4.4], "900 K": [0.0031, 0.031, 0.31, 2.9]}, "c": {"300 K": [0.00073, 0.0073, 0.072, 0.65], "600 K": [0.00061, 0.0061, 0.061, 0.59], "900 K": [0.00052, 0.0052, 0.052, 0.51]}}, "fermi_level_below_the_valence_band_top_eV": {"300 K": [-0.18, -0.12, -0.06, 0.0], "600 K": [-0.41, -0.29, -0.17, -0.05], "900 K": [-0.66, -0.48, -0.3, -0.12]}, "conductivity_mass_in_electron_masses": {"300 K": [5.6, 5.6, 5.6, 5.9], "600 K": [8.2, 8.3, 8.3, 8.9], "900 K": [12, 12, 13, 13]}, "seebeck_mass_in_electron_masses": {"300 K": [8.7, 8.7, 8.6, 7.5], "600 K": [5.6, 5.6, 5.6, 5.1], "900 K": [4.7, 4.7, 4.6, 4.4]}, "highest_power_factor_over_relaxation_time_1e10_W_per_m_K2_s": {"300 K": 14, "600 K": 14, "900 K": 12}, "doping_at_that_power_factor_per_cm3": {"300 K": 8e+20, "600 K": 1e+21, "900 K": 1e+21}, "seebeck_coefficient_at_that_power_factor_microvolt_per_K": {"300 K": 190, "600 K": 207, "900 K": 237}, "gap_of_these_bands_eV": 7.02}, "ground_state": {"method": "r²SCAN", "program": "dft", "energy_above_hull_meV_per_atom": 9, "magnetic_order": "none"}, "notes_on_the_results": {"notes": ["The holes are so heavy that they may hop rather than move in bands, which the calculation assumes.", "The bands are r²SCAN's, corrected by a fit to HSE06's own levels at 46 k-points. Near the edges the fit misses a point that is left out of it by about 11 meV, on average.", "The bands have a gap of 7.02 eV, against a gap of 5.77 eV in r²SCAN with spin–orbit coupling.", "Within 0.3 eV of their top, the valence bands have maxima at R (2 valleys, in one spin–orbit branch), at X (2 valleys, shared by 3 bands of one spin), at X (2 valleys, shared by 2 bands, 0.13 eV lower), at a point near k = (0.27, 0, 0) (4 valleys, in one spin–orbit branch, 0.18 eV lower) and further off at other points. Here k is in the reciprocal axes of the conventional cell. Near the valence band's top the fit misses one of HSE06's own levels by 80 meV, so a valley there may be only the fit's, and the holes' masses and coefficients may be well off. Valleys with a barrier of under 15 meV between them count as one. Where the coupling parts the spins, a valley that is named for a point may lie beside it.", "The highest power factor is sought among the dopings of 10¹⁷ to 10²¹ per cm³ that give the coefficient the carriers' own sign, and leave the Fermi level within 0.5 eV of the gap. At 600 and 900 K it is still rising at one of those limits.", "The remaining notes are on the crystal's structure and ground state.", "The crystal lies 9 meV per atom above another structure of this formula, a measured one (COD 8100597) in space group C2/m."]}, "run_times": {"this_property": ["r²SCAN+SOC single point with band energies, 6 runs (44 atoms, 16 k-points): from 30 s (bands at 4 k-points) to 3.7 min (bands at 33 k-points) on 16 vCPUs, summing to 11 min.", "Gaussian-process model of a hybrid's correction to the bands, 4 runs: 1 to 2 s each on 4 vCPUs (AMD EPYC), summing to 7 s.", "HSE06+SOC single point with band energies, 7 runs (44 atoms, 8 k-points, bands at 6 k-points, light settings): 4.6 to 16 min each on 32 vCPUs, summing to 84 min.", "BoltzTraP2, band interpolation and Boltzmann transport (44 atoms, 108 bands, 65 irreducible k-points): 9 s on 4 vCPUs (AMD EPYC).", "BoltzTraP2, band interpolation and search for valleys (44 atoms, 108 bands, 65 irreducible k-points): 3 s on 4 vCPUs (AMD EPYC).", "Together these used 48 vCPU-hours."]}}